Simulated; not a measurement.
{"formula": "K3Mn2O8", "space_group": "R-3m", "property": "magnetic moments under pressure", "method": {"name": "r²SCAN+U (U = 1.7 eV on Mn), from cells of slightly less and more volume with the shape and atoms relaxed, at 0 K", "program": "dft", "known_error": "In our tests of r²SCAN on three strongly magnetic metals, the net moment's fall with pressure was within 12% of the measured one in two of them, but three times too small in YFe₂, and in 29 crystals whose d ln m/d ln V was 1 or more, another meta-GGA found no magnetic order in half, and typically differed by a factor of two in the rest."}, "notes": ["The remaining notes are on the crystal's structure and ground state.", "r²SCAN+U can choose the wrong magnetic order, or give one to a crystal that really has none."], "caution": "The crystal's structure or ground state is in some doubt; see the notes after the results.", "structure": {"cell": {"a": 5.724, "c": 21.168}, "sites": [["K", "3a", 0, 0, 0], ["K", "6c", 0, 0, 0.2036], ["Mn", "6c", 0, 0, 0.4077], ["O", "6c", 0, 0, 0.3316], ["O", "18h", 0.1536, 0.8464, 0.5663]], "relaxed_in": "r²SCAN+U (U = 1.7 eV on Mn)", "starting_structure": "a calculated one from the Materials Project"}, "values": {"log_moment_slope_with_log_volume": 0.11, "hydrostatic_bulk_modulus_GPa": 32.2}, "ground_state": {"method": "r²SCAN+U", "program": "dft", "energy_above_hull_meV_per_atom": 41, "magnetic_order": "ferromagnetic", "kind_of_order_is_decided_in_this_method": false}, "notes_on_the_results": {"notes": ["With 2% less and more volume (steps of 0.02 in ln V), and the shape and atoms relaxed, in the same magnetic order, the pressure changes by +0.68 and −0.61 GPa, which is a bulk modulus of 32.2 GPa. Each 1% of volume changes a by 0.38% and c by 0.25%.", "The integral of the spin density's size, which is 0.12 μB per atom, changes by −0.24% when squeezed and by +0.21% when stretched, so d ln m/d ln V is 0.11. The net moment doesn't change.", "The remaining notes are on the crystal's structure and ground state.", "The magnetic order is undecided, since the lowest states are too close to rank with confidence.", "In its magnetic order, a distortion strains the crystal by up to 0.2%, which is averaged out in the structure that is given.", "The crystal comes out as a metal with its U, which suits insulators: a U favours moments, and an order of charges or orbitals that would open a gap can be missed."]}, "run_times": {"this_property": ["r²SCAN+U relaxation in a fixed cell, 7 runs (13 atoms, 486 k-points, spin-polarised): from 29 s (1 step) to 2.0 min (6 steps) on 16 vCPUs, summing to 7.1 min."]}}